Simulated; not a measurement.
{"formula": "La2MnSnSe5", "space_group": "Cmc2_1", "property": "effective masses", "method": {"name": "r²SCAN+rVV10 without spin–orbit coupling or phonons, as the bare bands' conductivity masses, averaged over each edge's carriers at 300 K", "program": "The DFT code and BoltzTraP2 26.3.1", "known_error": "We have no test on magnets, whose masses depend strongly on the functional."}, "notes": ["A carrier's mass is the harmonic mean over directions.", "The distance to the next band is the least at one k-point, among the states within 0.1 eV of the edge.", "Spin–orbit coupling on its heavy atoms can change the masses markedly.", "The moments are held in their order, which a real crystal may have lost at 300 K. Another order, even of nearly the same energy, can halve or double a heavy mass.", "The remaining notes are on the crystal's structure and ground state.", "Without a U, the gap in r²SCAN+rVV10 of a compound with moments on an open d shell can be several times too narrow.", "r²SCAN+rVV10 can choose the wrong magnetic order, or give one to a crystal that really has none."], "values": {"electron_mass_mₑ": 0.83, "electron_masses_by_direction_mₑ": {"along a": 0.58, "along c": 0.65, "along b": 3.0}, "electron_density_of_states_mass_mₑ": 1.3, "effective_density_of_conduction_states_at_300_K_per_cm3": 3.8e+19, "distance_to_the_next_conduction_band_of_its_spin_eV": 0.39, "hole_mass_mₑ": 0.9, "hole_masses_by_direction_mₑ": {"along a": 0.51, "along c": 1.0, "along b": 2.7}, "hole_density_of_states_mass_mₑ": 1.1, "effective_density_of_valence_states_at_300_K_per_cm3": 3.1e+19, "distance_to_the_next_valence_band_of_its_spin_eV": 0.16}, "structure": {"cell": {"a": 4.202, "b": 17.714, "c": 12.548}, "sites": [["La", "4a", 0, 0.1141, 0], ["La", "4a", 0, 0.1324, 0.3548], ["Mn", "4a", 0, 0.4574, 0.2689], ["Sn", "4a", 0, 0.1825, 0.6539], ["Se", "4a", 0, 0.004, 0.1898], ["Se", "4a", 0, 0.2873, 0.9947], ["Se", "4a", 0, 0.3226, 0.3332], ["Se", "4a", 0, 0.336, 0.6755], ["Se", "4a", 0, 0.4844, 0.9501]], "relaxed_in": "r²SCAN+rVV10", "starting_structure": "a calculated one from the Alexandria database"}, "ground_state": {"method": "r²SCAN+rVV10", "program": "dft", "energy_above_hull_meV_per_atom": 39, "magnetic_order": "antiferromagnetic"}, "notes_on_the_results": {"notes": ["The magnetic cell is twice as large as the crystal's primitive cell. That folds the bands, so the next band can be the same one, brought from another wavevector."]}, "run_times": {"this_property": ["r²SCAN+rVV10 single point with band energies, 9 runs (36 atoms, 48 k-points, spin-polarised): from 50 s (bands at 1 k-point) to 13 min (bands at 257 k-points) on 16 vCPUs (AMD EPYC), summing to 59 min.", "BoltzTraP2, band interpolation and Boltzmann transport (36 atoms, 10 bands, 418 irreducible k-points): 8 s on 4 vCPUs (Intel Xeon).", "Together these used 16 vCPU-hours."]}}